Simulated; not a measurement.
{"formula": "LaNiRhGaSb", "space_group": "P4/nmm", "property": "orbital make-up of the electronic states", "method": {"name": "r²SCAN, with Löwdin's projections of the states", "program": "our DFT code", "known_error": "In our tests on 61 crystals, our DFT code and VASP agreed within 0.05 eV on a centre and 1 point on a share nine times in ten, but another choice of orbitals often changes a share by 10 to 60% of itself, and typically moves a centre by 0.1 eV, or by 0.3 for an early metal's d and 0.7 for a metal's p."}, "notes": ["Our DFT code projects the states on free atoms' orbitals, made orthogonal by Löwdin's method, and our own script averages over energy, so counts and shares are approximate.", "A shell's centre is the mean energy of the middle 80% of its filled states, over all its element's atoms, and its marks are the means around their 10% and 90% points. Its count includes its share of the bonds, so a formally empty shell has one too.", "Energies are from the Fermi level, and states are counted down to −12 eV, or −17 for La 5d, Ga 4s, Ga 4p, Sb 5s and Sb 5p. A shell may have gaps between its marks, so its centre is a mean and needn't be a level. Weight in a distant band can pull a mark far out, and the centre too.", "Densities of states are of both spins, and are converged to about 5%, except beside narrow peaks and in dips. Those at the Fermi level are averaged over about 0.1 eV, so beside a steep edge they take in its tail.", "The rest of the states lies in shells that aren't named, such as most elements' outer s, or in no orbital, as between the atoms. Most metals' empty p shells aren't projected on, so their neighbours' counts and shares take in part of that weight.", "The d shell of La is wide enough to take in part of the neighbours' states, so its weight in the filled states and at the Fermi level can be too high.", "The f shell of La is empty in the free atom, so its count is mixed in from other states, and its weight in the filled states and at the Fermi level depends much on the projection.", "These states are calculated without spin–orbit coupling, which would split Sb 5p."], "values": {"filled_shells": {"La 5d": {"electrons_per_atom": 2.3, "centre_eV": -2.5, "lower_mark_eV": null, "upper_mark_eV": -0.3}, "La 4f": {"electrons_per_atom": 0.2, "centre_eV": -1.82, "lower_mark_eV": -4.8, "upper_mark_eV": -0.3}, "Ni 3d": {"electrons_per_atom": 8.9, "centre_eV": -1.79, "lower_mark_eV": -2.8, "upper_mark_eV": -0.9}, "Rh 4d": {"electrons_per_atom": 8.4, "centre_eV": -2.72, "lower_mark_eV": -4.6, "upper_mark_eV": -1.2}, "Ga 4s": {"electrons_per_atom": 1.2, "centre_eV": -6.36, "lower_mark_eV": -8.4, "upper_mark_eV": -2.9}, "Ga 4p": {"electrons_per_atom": 2.3, "centre_eV": -2.64, "lower_mark_eV": null, "upper_mark_eV": -0.3}, "Sb 5s": {"electrons_per_atom": 1.5, "centre_eV": -10.27, "lower_mark_eV": -10.8, "upper_mark_eV": -6.6}, "Sb 5p": {"electrons_per_atom": 3.3, "centre_eV": -3.85, "lower_mark_eV": -5.3, "upper_mark_eV": -1.1}}, "states_at_the_fermi_level_per_eV_per_atom": 0.6, "mean_states_per_eV_per_atom_in_ranges_from_the_fermi_level": {"−1.5 to 0 eV": 0.79, "−0.3 to 0 eV": 0.63, "0 to 0.3 eV": 0.64, "0 to 1.5 eV": 0.46}, "shares_at_the_fermi_level_percent": {"Rh 4d": 26, "La 5d": 25, "Ni 3d": 15, "Ga 4p": 14, "Sb 5p": 12, "La 4f": 2, "Ga 4s": 1, "Sb 5s": 1, "the rest": 5}, "states_at_the_fermi_level_per_eV_per_atom_of_its_element": {"La 5d": 0.74, "La 4f": 0.072, "Ni 3d": 0.46, "Rh 4d": 0.78, "Ga 4s": 0.024, "Ga 4p": 0.41, "Sb 5s": 0.017, "Sb 5p": 0.35}}, "structure": {"origin_choice": 2, "cell": {"a": 4.315, "c": 10.354}, "sites": [["La", "2c", 0.25, 0.25, 0.2673], ["Ni", "2c", 0.25, 0.25, 0.6135], ["Rh", "2a", 0.75, 0.25, 0], ["Ga", "2b", 0.75, 0.25, 0.5], ["Sb", "2c", 0.25, 0.25, 0.8539]], "relaxed_in": "r²SCAN", "starting_structure": "a calculated one from the Open Quantum Materials Database"}, "ground_state": {"method": "r²SCAN", "program": "our DFT code", "energy_above_hull_meV_per_atom": 101, "magnetic_order": "none"}, "notes_on_the_results": {"notes": ["Part of La 5d lies far down, among the s bands, which pull its lower mark down to −7.3 eV, so that isn't given as a value.", "Part of Ga 4p lies far down, among the s bands, which pull its lower mark down to −7.2 eV, so that isn't given as a value.", "Within 1.5 eV of the Fermi level the density of states, per eV and atom and averaged over about 0.1 eV, is highest (1.96) at the lower end of that range. Within 1.5 eV of the Fermi level it is lowest (0.33) at +1.20 eV."]}, "run_times": {"this_property": ["Our DFT code, r²SCAN single point with density of states (10 atoms, 256 k-points, 1,575-point k-mesh for the density of states): 31 s on 16 vCPUs (Intel Xeon)."]}}